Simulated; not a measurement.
{"formula": "La12Co5In", "space_group": "Immm", "property": "Bader charges", "method": {"name": "r²SCAN, with Bader's analysis of the density", "program": "our DFT code", "known_error": "In our tests on over 100 crystals, our DFT code's and VASP's mean charges of an element differed by 0.01 e in the median, and by about 0.3 e at most, in perchlorates, where our DFT code's match a calculation with all the electrons."}, "notes": ["Sites are numbered by element in the order of the structure's list, and are given only where an element's atoms differ by 0.05 e or more.", "A Bader charge is not an oxidation state: in a salt it's usually smaller, and in an alloy it also counts how the atoms share the space.", "Our own script averages the atoms' charges, and gives any maximum of the density on a bond between two like atoms of a non-metal or metalloid to those atoms.", "Electrons between the atoms, as in an electride, count as an atom's unless the density has a maximum there.", "The remaining notes are on the crystal's structure and ground state.", "r²SCAN puts the magnetic metals Cr, Fe and Co too low in energy beside many of their compounds, so one that has been made can seem unstable, most of all where that element is among its competing phases.", "r²SCAN can give a metal moments that are too large, or that the real one lacks, and can choose the wrong order."], "values": {"mean_charges_e": {"La": 0.76, "Co": -1.46, "In": -1.8}, "charges_of_unlike_sites_e": {"La1": 0.56, "La2": 0.82, "La3": 0.89, "Co1": -1.6, "Co2": -1.42, "Co3": -1.42}, "mean_basin_volumes_Å3": {"La": 29.1, "Co": 24.3, "In": 44.0}}, "structure": {"cell": {"a": 9.806, "b": 10.118, "c": 10.38}, "sites": [["La", "8l", 0, 0.1887, 0.2143], ["La", "8m", 0.3183, 0, 0.3281], ["La", "8n", 0.2907, 0.1767, 0], ["Co", "2a", 0, 0, 0], ["Co", "4g", 0, 0.3323, 0], ["Co", "4j", 0.5, 0, 0.1125], ["In", "2c", 0.5, 0.5, 0]], "relaxed_in": "r²SCAN", "starting_structure": "a calculated one from the Alexandria database"}, "ground_state": {"method": "r²SCAN", "program": "our DFT code", "energy_above_hull_meV_per_atom": 32, "magnetic_order": "ferrimagnetic"}, "run_times": {"this_property": ["Our DFT code, r²SCAN single point with Bader charges (18 atoms, 192 k-points, spin-polarised): 2.8 min on 16 vCPUs (Intel Xeon)."]}}